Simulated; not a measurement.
{"material": "amorphous Al₀.₈Zr₀.₂O₁.₆ on GaN", "family": "amorphous insulators on GaN and silicon carbide", "design": {"channel": "GaN", "host": "Al", "guest": "Zr", "share": 0.2, "nitrogen": 0}, "what": "one periodic stack of amorphous Al₀.₈Zr₀.₂O₁.₆ and GaN(0001), with two interfaces", "formula": "Al36Ga120Zr9H18N120O81", "method": "Quenched from the melt with the learned potential PET-MAD, and partly relaxed in r²SCAN with the channel's inner planes held. The barriers use this stack's line-up, HSE06 edges for the channel, and dielectric-dependent PBE0 edges for the vibrating glass. The channel is two mirrored halves, whose backs are capped with hydrogen and face each other across a gap.", "check_against_measurements": {"summary": "Barriers for holes were compared with 18 photoemission values from three groups, mostly of simple oxides on GaN. A change of insulator within one group's values was 0.63 eV off, against 1.03 eV for predicting no change, but among the metal oxides alone it was hardly better than predicting no change. Barriers for electrons failed the same check (1.6 eV off, no better than no change), and oxynitrides, the interface's own dipole and the other properties are unchecked.", "properties": {"barrier for holes": {"bar": "missed, with an error in a change of 0.63 eV, where 0.5 was allowed and predicting no change gives 1.03", "least_change_taken_as_resolved": "0.65 eV"}}, "failed": {"barrier for electrons": "an error in a change of 1.63 eV, against a bar of 0.50 and 1.60 for predicting no change"}}, "known_limit": "Against 12 measured cases on GaN and SiC, ten of this method's conduction edges were within about 0.8 eV, as often high as low. MgO's was about 3 eV too low, and that of an oxide of Al and Ti 1.5 eV too high. So a change in the barrier for electrons between insulators was no better than predicting none.", "caveats": ["By our own rule, a cell is partly crystallised if its cations' strongest Bragg peak is over half a perfect crystal's. Glassy ones have 0.15 to 0.4 of it, and some lie between.", "The hybrid's gaps of these glasses can miss those of real films by about 2 eV either way. Silica's is 9.9 eV against a measured 8.9 (Afanas'ev and Stesmans, 2000), and MgO's barriers on GaN are 2.3 eV for holes and 0.1 for electrons, against a measured 1.2 and 2.8 (Supardan and colleagues, 2019)."], "against_photoemission": "This very pair wasn't compared. In the check's Al₂O₃ on GaN, the insulator's conduction edge over the channel's valence edge is 0.13 eV above the median of 3 series of measurements (whose values span 0.8 eV), and the barrier for holes is within 0.1 eV of the median of 2 series of measurements (whose values span 0.8 eV). This design may miss by another amount.", "quench_ps": 13.8, "partly_crystallised": false, "strongest_bragg_peak_of_the_cations": 0.272, "barriers_ev": {"electrons": 2.384, "holes": 1.376}, "r2scan_gap_at_one_k_point_ev": 1.754, "largest_force_left_ev_angstrom": 0.064, "structure_from_learned_potential": {"lattice_angstrom": [[9.567, 5.524, 0.0], [-9.567, 5.524, 0.0], [0.0, 0.0, 45.666]], "sites_fractional": [["Ga", 0.007, 0.5041, 0.615], ["Ga", 0.1694, 0.8331, 0.6153], ["Ga", 0.9948, 0.9976, 0.6139], ["Ga", 0.1707, 0.3301, 0.6141], ["Ga", 0.3398, 0.6697, 0.6147], ["Ga", 0.3329, 0.1638, 0.6126], ["Ga", 0.5048, 0.5053, 0.6115], ["Ga", 0.6677, 0.8335, 0.612], ["Ga", 0.5034, 0.9991, 0.6114], ["Ga", 0.6637, 0.3346, 0.6143], ["Ga", 0.8349, 0.6653, 0.6144], ["Ga", 0.8324, 0.1724, 0.6145], ["N", 0.1719, 0.6678, 0.6002], ["N", 0.3358, 0.9991, 0.6001], ["N", 0.1652, 0.1631, 0.6], ["N", 0.3321, 0.4993, 0.6006], ["N", 0.5015, 0.832, 0.5987], ["N", 0.4985, 0.3341, 0.5999], ["N", 0.6712, 0.6702, 0.5982], ["N", 0.8321, 0.005, 0.6005], ["N", 0.668, 0.1707, 0.5995], ["N", 0.836, 0.4969, 0.6012], ["N", 0.0027, 0.8347, 0.601], ["N", 0.0041, 0.3335, 0.6015], ["Ga", 0.1677, 0.6671, 0.5578], ["Ga", 0.3331, 0.9992, 0.5573], ["Ga", 0.1662, 0.1662, 0.5573], ["Ga", 0.3326, 0.5, 0.5575], ["Ga", 0.4998, 0.8323, 0.5566], ["Ga", 0.5002, 0.3333, 0.5571], ["Ga", 0.6678, 0.6673, 0.5565], ["Ga", 0.8331, 0.0009, 0.5574], ["Ga", 0.6673, 0.1677, 0.5571], ["Ga", 0.8342, 0.4997, 0.558], ["Ga", 0.0006, 0.8335, 0.558], ["Ga", 0.0005, 0.3335, 0.558], ["N", 0.0, 0.5, 0.5435], ["N", 0.1667, 0.8333, 0.5435], ["N", 0.0, 0.0, 0.5435], ["N", 0.1667, 0.3333, 0.5435], ["N", 0.3333, 0.6667, 0.5435], ["N", 0.3333, 0.1667, 0.5435], ["N", 0.5, 0.5, 0.5435], ["N", 0.6667, 0.8333, 0.5435], ["N", 0.5, 0.0, 0.5435], ["N", 0.6667, 0.3333, 0.5435], ["N", 0.8333, 0.6667, 0.5435], ["N", 0.8333, 0.1667, 0.5435], ["Ga", 0.0, 0.5, 0.5007], ["Ga", 0.1667, 0.8333, 0.5007], ["Ga", 0.0, 0.0, 0.5007], ["Ga", 0.1667, 0.3333, 0.5007], ["Ga", 0.3333, 0.6667, 0.5007], ["Ga", 0.3333, 0.1667, 0.5007], ["Ga", 0.5, 0.5, 0.5007], ["Ga", 0.6667, 0.8333, 0.5007], ["Ga", 0.5, 0.0, 0.5007], ["Ga", 0.6667, 0.3333, 0.5007], ["Ga", 0.8333, 0.6667, 0.5007], ["Ga", 0.8333, 0.1667, 0.5007], ["N", 0.1667, 0.6667, 0.4866], ["N", 0.3333, 1.0, 0.4866], ["N", 0.1667, 0.1667, 0.4866], ["N", 0.3333, 0.5, 0.4866], ["N", 0.5, 0.8333, 0.4866], ["N", 0.5, 0.3333, 0.4866], ["N", 0.6667, 0.6667, 0.4866], ["N", 0.8333, 1.0, 0.4866], ["N", 0.6667, 0.1667, 0.4866], ["N", 0.8333, 0.5, 0.4866], ["N", 0.0, 0.8333, 0.4866], ["N", 1.0, 0.3333, 0.4866], ["Ga", 0.1667, 0.6667, 0.4438], ["Ga", 0.3333, 1.0, 0.4438], ["Ga", 0.1667, 0.1667, 0.4438], ["Ga", 0.3333, 0.5, 0.4438], ["Ga", 0.5, 0.8333, 0.4438], ["Ga", 0.5, 0.3333, 0.4438], ["Ga", 0.6667, 0.6667, 0.4438], ["Ga", 0.8333, 1.0, 0.4438], ["Ga", 0.6667, 0.1667, 0.4438], ["Ga", 0.8333, 0.5, 0.4438], ["Ga", 0.0, 0.8333, 0.4438], ["Ga", 1.0, 0.3333, 0.4438], ["N", 0.0, 0.5, 0.4298], ["N", 0.1667, 0.8333, 0.4298], ["N", 0.0, 0.0, 0.4298], ["N", 0.1667, 0.3333, 0.4298], ["N", 0.3333, 0.6667, 0.4298], ["N", 0.3333, 0.1667, 0.4298], ["N", 0.5, 0.5, 0.4298], ["N", 0.6667, 0.8333, 0.4298], ["N", 0.5, 0.0, 0.4298], ["N", 0.6667, 0.3333, 0.4298], ["N", 0.8333, 0.6667, 0.4298], ["N", 0.8333, 0.1667, 0.4298], ["Ga", 0.0, 0.5, 0.3869], ["Ga", 0.1667, 0.8333, 0.3869], ["Ga", 0.0, 0.0, 0.3869], ["Ga", 0.1667, 0.3333, 0.3869], ["Ga", 0.3333, 0.6667, 0.3869], ["Ga", 0.3333, 0.1667, 0.3869], ["Ga", 0.5, 0.5, 0.3869], ["Ga", 0.6667, 0.8333, 0.3869], ["Ga", 0.5, 0.0, 0.3869], ["Ga", 0.6667, 0.3333, 0.3869], ["Ga", 0.8333, 0.6667, 0.3869], ["Ga", 0.8333, 0.1667, 0.3869], ["N", 0.1667, 0.6667, 0.3729], ["N", 0.3333, 1.0, 0.3729], ["N", 0.1667, 0.1667, 0.3729], ["N", 0.3333, 0.5, 0.3729], ["N", 0.5, 0.8333, 0.3729], ["N", 0.5, 0.3333, 0.3729], ["N", 0.6667, 0.6667, 0.3729], ["N", 0.8333, 1.0, 0.3729], ["N", 0.6667, 0.1667, 0.3729], ["N", 0.8333, 0.5, 0.3729], ["N", 0.0, 0.8333, 0.3729], ["N", 1.0, 0.3333, 0.3729], ["H", 0.3333, 1.0, 0.3506], ["H", 0.1667, 0.1667, 0.3506], ["H", 0.3333, 0.5, 0.3506], ["H", 0.5, 0.8333, 0.3506], ["H", 0.6667, 0.6667, 0.3506], ["H", 0.6667, 0.1667, 0.3506], ["H", 0.8333, 0.5, 0.3506], ["H", 0.0, 0.8333, 0.3506], ["H", 1.0, 0.3333, 0.3506], ["Ga", 0.9997, 0.4979, 0.9981], ["Ga", 0.1694, 0.8403, 0.9972], ["Ga", 0.0102, 0.0073, 0.0003], ["Ga", 0.1713, 0.336, 0.9987], ["Ga", 0.3365, 0.6664, 0.0013], ["Ga", 0.3367, 0.1692, 0.0034], ["Ga", 0.5051, 0.4981, 0.0026], ["Ga", 0.6679, 0.8305, 0.0006], ["Ga", 0.4979, 0.9995, 0.0009], ["Ga", 0.6703, 0.331, 0.9998], ["Ga", 0.8458, 0.6755, 0.9962], ["Ga", 0.8284, 0.159, 0.9989], ["N", 0.1671, 0.6687, 0.0119], ["N", 0.332, 0.9991, 0.0151], ["N", 0.1714, 0.1733, 0.0155], ["N", 0.3363, 0.4993, 0.0152], ["N", 0.5031, 0.8347, 0.0143], ["N", 0.5063, 0.3331, 0.0153], ["N", 0.6757, 0.6682, 0.0136], ["N", 0.8365, 0.9976, 0.0133], ["N", 0.6674, 0.1648, 0.0147], ["N", 0.8361, 0.5032, 0.0122], ["N", 0.0059, 0.8386, 0.0139], ["N", 0.9983, 0.33, 0.012], ["Ga", 0.1663, 0.6675, 0.0558], ["Ga", 0.3324, 0.9987, 0.0572], ["Ga", 0.1668, 0.1677, 0.0574], ["Ga", 0.3331, 0.4991, 0.0572], ["Ga", 0.5008, 0.8337, 0.057], ["Ga", 0.5012, 0.3331, 0.0576], ["Ga", 0.6692, 0.6672, 0.0565], ["Ga", 0.834, 1.0, 0.0564], ["Ga", 0.667, 0.1667, 0.0569], ["Ga", 0.8339, 0.5012, 0.0557], ["Ga", 0.0008, 0.8338, 0.0562], ["Ga", 0.9998, 0.3329, 0.0557], ["N", 0.0, 0.5, 0.0709], ["N", 0.1667, 0.8333, 0.0709], ["N", 0.0, 0.0, 0.0709], ["N", 0.1667, 0.3333, 0.0709], ["N", 0.3333, 0.6667, 0.0709], ["N", 0.3333, 0.1667, 0.0709], ["N", 0.5, 0.5, 0.0709], ["N", 0.6667, 0.8333, 0.0709], ["N", 0.5, 0.0, 0.0709], ["N", 0.6667, 0.3333, 0.0709], ["N", 0.8333, 0.6667, 0.0709], ["N", 0.8333, 0.1667, 0.0709], ["Ga", 0.0, 0.5, 0.1137], ["Ga", 0.1667, 0.8333, 0.1137], ["Ga", 0.0, 0.0, 0.1137], ["Ga", 0.1667, 0.3333, 0.1137], ["Ga", 0.3333, 0.6667, 0.1137], ["Ga", 0.3333, 0.1667, 0.1137], ["Ga", 0.5, 0.5, 0.1137], ["Ga", 0.6667, 0.8333, 0.1137], ["Ga", 0.5, 0.0, 0.1137], ["Ga", 0.6667, 0.3333, 0.1137], ["Ga", 0.8333, 0.6667, 0.1137], ["Ga", 0.8333, 0.1667, 0.1137], ["N", 0.1667, 0.6667, 0.1278], ["N", 0.3333, 1.0, 0.1278], ["N", 0.1667, 0.1667, 0.1278], ["N", 0.3333, 0.5, 0.1278], ["N", 0.5, 0.8333, 0.1278], ["N", 0.5, 0.3333, 0.1278], ["N", 0.6667, 0.6667, 0.1278], ["N", 0.8333, 1.0, 0.1278], ["N", 0.6667, 0.1667, 0.1278], ["N", 0.8333, 0.5, 0.1278], ["N", 0.0, 0.8333, 0.1278], ["N", 1.0, 0.3333, 0.1278], ["Ga", 0.1667, 0.6667, 0.1706], ["Ga", 0.3333, 1.0, 0.1706], ["Ga", 0.1667, 0.1667, 0.1706], ["Ga", 0.3333, 0.5, 0.1706], ["Ga", 0.5, 0.8333, 0.1706], ["Ga", 0.5, 0.3333, 0.1706], ["Ga", 0.6667, 0.6667, 0.1706], ["Ga", 0.8333, 1.0, 0.1706], ["Ga", 0.6667, 0.1667, 0.1706], ["Ga", 0.8333, 0.5, 0.1706], ["Ga", 0.0, 0.8333, 0.1706], ["Ga", 1.0, 0.3333, 0.1706], ["N", 0.0, 0.5, 0.1846], ["N", 0.1667, 0.8333, 0.1846], ["N", 0.0, 0.0, 0.1846], ["N", 0.1667, 0.3333, 0.1846], ["N", 0.3333, 0.6667, 0.1846], ["N", 0.3333, 0.1667, 0.1846], ["N", 0.5, 0.5, 0.1846], ["N", 0.6667, 0.8333, 0.1846], ["N", 0.5, 0.0, 0.1846], ["N", 0.6667, 0.3333, 0.1846], ["N", 0.8333, 0.6667, 0.1846], ["N", 0.8333, 0.1667, 0.1846], ["Ga", 0.0, 0.5, 0.2275], ["Ga", 0.1667, 0.8333, 0.2275], ["Ga", 0.0, 0.0, 0.2275], ["Ga", 0.1667, 0.3333, 0.2275], ["Ga", 0.3333, 0.6667, 0.2275], ["Ga", 0.3333, 0.1667, 0.2275], ["Ga", 0.5, 0.5, 0.2275], ["Ga", 0.6667, 0.8333, 0.2275], ["Ga", 0.5, 0.0, 0.2275], ["Ga", 0.6667, 0.3333, 0.2275], ["Ga", 0.8333, 0.6667, 0.2275], ["Ga", 0.8333, 0.1667, 0.2275], ["N", 0.1667, 0.6667, 0.2415], ["N", 0.3333, 1.0, 0.2415], ["N", 0.1667, 0.1667, 0.2415], ["N", 0.3333, 0.5, 0.2415], ["N", 0.5, 0.8333, 0.2415], ["N", 0.5, 0.3333, 0.2415], ["N", 0.6667, 0.6667, 0.2415], ["N", 0.8333, 1.0, 0.2415], ["N", 0.6667, 0.1667, 0.2415], ["N", 0.8333, 0.5, 0.2415], ["N", 0.0, 0.8333, 0.2415], ["N", 1.0, 0.3333, 0.2415], ["H", 0.3333, 1.0, 0.2638], ["H", 0.1667, 0.1667, 0.2638], ["H", 0.3333, 0.5, 0.2638], ["H", 0.5, 0.8333, 0.2638], ["H", 0.6667, 0.6667, 0.2638], ["H", 0.6667, 0.1667, 0.2638], ["H", 0.8333, 0.5, 0.2638], ["H", 0.0, 0.8333, 0.2638], ["H", 1.0, 0.3333, 0.2638], ["O", 0.3271, 0.1263, 0.8496], ["O", 0.2198, 0.5018, 0.6961], ["Al", 0.3384, 0.4323, 0.8879], ["O", 0.5584, 0.9957, 0.7488], ["Al", 0.3435, 0.6298, 0.7947], ["O", 0.9114, 0.7191, 0.9576], ["O", 0.5791, 0.6216, 0.702], ["Al", 0.5208, 0.9792, 0.7876], ["O", 0.6314, 0.5096, 0.9067], ["O", 0.4222, 0.0509, 0.803], ["Zr", 0.5613, 0.2045, 0.83], ["O", 0.9636, 0.1515, 0.7003], ["O", 0.1829, 0.2602, 0.875], ["Al", 0.2062, 0.198, 0.9429], ["Zr", 0.1653, 0.0463, 0.746], ["Al", 0.7283, 0.7074, 0.726], ["O", 0.139, 0.866, 0.8139], ["O", 0.8767, 0.9446, 0.9186], ["O", 0.9578, 0.3353, 0.7729], ["Al", 0.6501, 0.7372, 0.7914], ["O", 0.152, 0.0667, 0.7046], ["Al", 0.8669, 0.9395, 0.8785], ["O", 0.3061, 0.9918, 0.7413], ["O", 0.2279, 0.5098, 0.8799], ["O", 0.4709, 0.5014, 0.8605], ["O", 0.4028, 0.8432, 0.6995], ["O", 0.6204, 0.1332, 0.8605], ["Al", 0.6766, 0.9414, 0.7379], ["O", 0.7107, 0.7872, 0.8733], ["O", 0.7773, 0.5897, 0.857], ["O", 0.0498, 0.0409, 0.9609], ["O", 0.3402, 0.1786, 0.9626], ["O", 0.4891, 0.5979, 0.8008], ["O", 0.181, 0.3078, 0.657], ["Al", 0.905, 0.7148, 0.7727], ["O", 0.7615, 0.6515, 0.7975], ["O", 0.0501, 0.5092, 0.6547], ["O", 0.6097, 0.2813, 0.6537], ["O", 0.025, 0.348, 0.9122], ["O", 0.3095, 0.1462, 0.6533], ["Al", 0.8508, 0.9836, 0.683], ["O", 0.1255, 0.2248, 0.7526], ["Al", 0.4582, 0.2279, 0.6774], ["Al", 0.438, 0.9881, 0.7222], ["O", 0.55, 0.9972, 0.6505], ["O", 0.6308, 0.9836, 0.9152], ["O", 0.527, 0.5038, 0.9624], ["Al", 0.9288, 0.6422, 0.8799], ["O", 0.8395, 0.0575, 0.7534], ["Al", 0.4322, 0.451, 0.8237], ["O", 0.7488, 0.2437, 0.9125], ["Al", 0.5046, 0.6398, 0.9473], ["O", 0.9891, 0.1512, 0.8052], ["Al", 0.5303, 0.8541, 0.6725], ["Al", 0.7323, 0.5139, 0.8219], ["O", 0.3449, 0.3207, 0.9166], ["Al", 0.0085, 0.904, 0.9333], ["Zr", 0.3888, 0.4852, 0.685], ["Al", 0.9707, 0.2229, 0.7401], ["O", 0.0007, 0.3565, 0.8474], ["O", 0.1785, 0.8727, 0.9561], ["Al", 0.3326, 0.029, 0.9421], ["O", 0.4004, 0.3235, 0.6971], ["Al", 0.1079, 0.7028, 0.8173], ["O", 0.8198, 0.6366, 0.7406], ["Al", 0.8952, 0.9946, 0.7852], ["O", 0.6615, 0.781, 0.7517], ["Al", 0.1559, 0.136, 0.6708], ["Al", 0.1902, 0.0994, 0.8764], ["Al", 0.8966, 0.3849, 0.9262], ["Zr", 0.0269, 0.3458, 0.6803], ["Al", 0.0279, 0.2692, 0.8782], ["O", 0.2156, 0.6238, 0.8203], ["O", 0.7561, 0.895, 0.8065], ["O", 0.4173, 0.582, 0.9141], ["Zr", 0.873, 0.259, 0.8112], ["O", 0.7735, 0.3783, 0.8191], ["O", 0.3829, 0.6939, 0.6553], ["O", 0.1846, 0.0535, 0.916], ["O", 0.1011, 0.667, 0.7175], ["Zr", 0.5328, 0.3538, 0.9325], ["O", 0.6511, 0.8032, 0.9589], ["Al", 0.6526, 0.1561, 0.6692], ["O", 0.8262, 0.2108, 0.6562], ["O", 0.0054, 0.6343, 0.7839], ["Zr", 0.0631, 0.5385, 0.7506], ["O", 0.2637, 0.3936, 0.8112], ["O", 0.6821, 0.9668, 0.6984], ["O", 0.9646, 0.3641, 0.7203], ["O", 0.7693, 0.1056, 0.9604], ["O", 0.2428, 0.5742, 0.7624], ["O", 0.5274, 0.1359, 0.6978], ["O", 0.6734, 0.1194, 0.8035], ["O", 0.8075, 0.6481, 0.6527], ["Zr", 0.206, 0.6925, 0.6815], ["O", 0.819, 0.8232, 0.6971], ["Al", 0.712, 0.1077, 0.8877], ["O", 0.9048, 0.5275, 0.9086], ["Al", 0.1324, 0.5331, 0.8532], ["O", 0.8636, 0.1063, 0.8746], ["O", 0.521, 0.536, 0.6509], ["O", 0.9871, 0.0248, 0.6542], ["O", 0.9765, 0.9033, 0.7674], ["O", 0.2337, 0.1354, 0.7896], ["Al", 0.1617, 0.2461, 0.7914], ["Al", 0.7454, 0.9595, 0.9379], ["Al", 0.6197, 0.1293, 0.9397], ["O", 0.6729, 0.8316, 0.6536], ["O", 0.177, 0.6797, 0.92], ["O", 0.9994, 0.781, 0.9056], ["O", 0.0261, 0.9805, 0.8632], ["O", 0.1838, 0.8148, 0.6543], ["O", 0.4704, 0.0073, 0.9615], ["O", 0.0408, 0.6302, 0.8529], ["Al", 0.644, 0.6121, 0.8765], ["O", 0.3576, 0.6443, 0.9624], ["O", 0.1834, 0.3356, 0.9585], ["Zr", 0.2128, 0.5343, 0.9282], ["O", 1.0, 0.4987, 0.9569], ["Al", 0.0224, 0.673, 0.9345], ["Al", 0.692, 0.6869, 0.669], ["Al", 0.2616, 0.0358, 0.8162], ["O", 0.4636, 0.8077, 0.7924], ["O", 0.666, 0.3074, 0.9595], ["O", 0.4778, 0.1481, 0.9193], ["O", 0.5491, 0.3873, 0.8195]]}, "structure_after_r2scan": {"lattice_angstrom": [[9.567, 5.524, 0.0], [-9.567, 5.524, 0.0], [0.0, 0.0, 45.666]], "sites_fractional": [["Ga", 0.0043, 0.503, 0.6151], ["Ga", 0.1675, 0.8328, 0.6154], ["Ga", 0.9929, 0.997, 0.6142], ["Ga", 0.1687, 0.3294, 0.6145], ["Ga", 0.3372, 0.6685, 0.6147], ["Ga", 0.3314, 0.1632, 0.6129], ["Ga", 0.504, 0.5054, 0.6121], ["Ga", 0.6654, 0.8334, 0.6124], ["Ga", 0.5009, 0.999, 0.6112], ["Ga", 0.6619, 0.3313, 0.6156], ["Ga", 0.8328, 0.6662, 0.6155], ["Ga", 0.8301, 0.1708, 0.6148], ["N", 0.1697, 0.667, 0.6003], ["N", 0.3336, 0.9989, 0.5999], ["N", 0.1637, 0.1627, 0.6002], ["N", 0.331, 0.4984, 0.6008], ["N", 0.4996, 0.8315, 0.5988], ["N", 0.4982, 0.3337, 0.6005], ["N", 0.6697, 0.6705, 0.5986], ["N", 0.8305, 0.0038, 0.6005], ["N", 0.6668, 0.1698, 0.5995], ["N", 0.8329, 0.4969, 0.6021], ["N", 0.0006, 0.8341, 0.6011], ["N", 0.0023, 0.3327, 0.6016], ["Ga", 0.1673, 0.6669, 0.5578], ["Ga", 0.3327, 0.9992, 0.5573], ["Ga", 0.166, 0.1662, 0.5574], ["Ga", 0.3326, 0.5, 0.5576], ["Ga", 0.4997, 0.8324, 0.5567], ["Ga", 0.5003, 0.3333, 0.5575], ["Ga", 0.6678, 0.6676, 0.5568], ["Ga", 0.833, 0.0009, 0.5575], ["Ga", 0.6673, 0.1678, 0.5572], ["Ga", 0.8332, 0.4996, 0.5585], ["Ga", 0.0001, 0.8332, 0.5582], ["Ga", 0.0004, 0.3334, 0.5581], ["N", 0.0, 0.5, 0.5435], ["N", 0.1667, 0.8333, 0.5435], ["N", 0.0, 0.0, 0.5435], ["N", 0.1667, 0.3333, 0.5435], ["N", 0.3333, 0.6667, 0.5435], ["N", 0.3333, 0.1667, 0.5435], ["N", 0.5, 0.5, 0.5435], ["N", 0.6667, 0.8333, 0.5435], ["N", 0.5, 0.0, 0.5435], ["N", 0.6667, 0.3333, 0.5435], ["N", 0.8333, 0.6667, 0.5435], ["N", 0.8333, 0.1667, 0.5435], ["Ga", 0.0, 0.5, 0.5007], ["Ga", 0.1667, 0.8333, 0.5007], ["Ga", 0.0, 0.0, 0.5007], ["Ga", 0.1667, 0.3333, 0.5007], ["Ga", 0.3333, 0.6667, 0.5007], ["Ga", 0.3333, 0.1667, 0.5007], ["Ga", 0.5, 0.5, 0.5007], ["Ga", 0.6667, 0.8333, 0.5007], ["Ga", 0.5, 0.0, 0.5007], ["Ga", 0.6667, 0.3333, 0.5007], ["Ga", 0.8333, 0.6667, 0.5007], ["Ga", 0.8333, 0.1667, 0.5007], ["N", 0.1667, 0.6667, 0.4866], ["N", 0.3333, 1.0, 0.4866], ["N", 0.1667, 0.1667, 0.4866], ["N", 0.3333, 0.5, 0.4866], ["N", 0.5, 0.8333, 0.4866], ["N", 0.5, 0.3333, 0.4866], ["N", 0.6667, 0.6667, 0.4866], ["N", 0.8333, 1.0, 0.4866], ["N", 0.6667, 0.1667, 0.4866], ["N", 0.8333, 0.5, 0.4866], ["N", 0.0, 0.8333, 0.4866], ["N", 1.0, 0.3333, 0.4866], ["Ga", 0.1667, 0.6667, 0.4438], ["Ga", 0.3333, 1.0, 0.4438], ["Ga", 0.1667, 0.1667, 0.4438], ["Ga", 0.3333, 0.5, 0.4438], ["Ga", 0.5, 0.8333, 0.4438], ["Ga", 0.5, 0.3333, 0.4438], ["Ga", 0.6667, 0.6667, 0.4438], ["Ga", 0.8333, 1.0, 0.4438], ["Ga", 0.6667, 0.1667, 0.4438], ["Ga", 0.8333, 0.5, 0.4438], ["Ga", 0.0, 0.8333, 0.4438], ["Ga", 1.0, 0.3333, 0.4438], ["N", 0.0, 0.5, 0.4298], ["N", 0.1667, 0.8333, 0.4298], ["N", 0.0, 0.0, 0.4298], ["N", 0.1667, 0.3333, 0.4298], ["N", 0.3333, 0.6667, 0.4298], ["N", 0.3333, 0.1667, 0.4298], ["N", 0.5, 0.5, 0.4298], ["N", 0.6667, 0.8333, 0.4298], ["N", 0.5, 0.0, 0.4298], ["N", 0.6667, 0.3333, 0.4298], ["N", 0.8333, 0.6667, 0.4298], ["N", 0.8333, 0.1667, 0.4298], ["Ga", 0.0, 0.5, 0.3869], ["Ga", 0.1667, 0.8333, 0.3869], ["Ga", 0.0, 0.0, 0.3869], ["Ga", 0.1667, 0.3333, 0.3869], ["Ga", 0.3333, 0.6667, 0.3869], ["Ga", 0.3333, 0.1667, 0.3869], ["Ga", 0.5, 0.5, 0.3869], ["Ga", 0.6667, 0.8333, 0.3869], ["Ga", 0.5, 0.0, 0.3869], ["Ga", 0.6667, 0.3333, 0.3869], ["Ga", 0.8333, 0.6667, 0.3869], ["Ga", 0.8333, 0.1667, 0.3869], ["N", 0.1667, 0.6667, 0.3729], ["N", 0.3333, 1.0, 0.3729], ["N", 0.1667, 0.1667, 0.3729], ["N", 0.3333, 0.5, 0.3729], ["N", 0.5, 0.8333, 0.3729], ["N", 0.5, 0.3333, 0.3729], ["N", 0.6667, 0.6667, 0.3729], ["N", 0.8333, 1.0, 0.3729], ["N", 0.6667, 0.1667, 0.3729], ["N", 0.8333, 0.5, 0.3729], ["N", 0.0, 0.8333, 0.3729], ["N", 1.0, 0.3333, 0.3729], ["H", 0.3333, 1.0, 0.3506], ["H", 0.1667, 0.1667, 0.3506], ["H", 0.3333, 0.5, 0.3506], ["H", 0.5, 0.8333, 0.3506], ["H", 0.6667, 0.6667, 0.3506], ["H", 0.6667, 0.1667, 0.3506], ["H", 0.8333, 0.5, 0.3506], ["H", 0.0, 0.8333, 0.3506], ["H", 1.0, 0.3333, 0.3506], ["Ga", 0.9968, 0.497, 0.9984], ["Ga", 0.1666, 0.8396, 0.9977], ["Ga", 0.0064, 0.0056, 0.0005], ["Ga", 0.1678, 0.3349, 0.9988], ["Ga", 0.3332, 0.6654, 0.0015], ["Ga", 0.3331, 0.1686, 0.0034], ["Ga", 0.5013, 0.4975, 0.0029], ["Ga", 0.6643, 0.8292, 0.0005], ["Ga", 0.4956, 0.9994, 0.0016], ["Ga", 0.6673, 0.3309, 0.0], ["Ga", 0.843, 0.675, 0.9967], ["Ga", 0.8251, 0.1582, 0.999], ["N", 0.1643, 0.6679, 0.0121], ["N", 0.3295, 0.9993, 0.0153], ["N", 0.1681, 0.1721, 0.0155], ["N", 0.3331, 0.4984, 0.0153], ["N", 0.5003, 0.8337, 0.0143], ["N", 0.5032, 0.3325, 0.0153], ["N", 0.6726, 0.6674, 0.0137], ["N", 0.833, 0.9965, 0.0133], ["N", 0.6653, 0.1651, 0.0149], ["N", 0.8336, 0.5027, 0.0124], ["N", 0.0034, 0.8379, 0.0142], ["N", 0.9955, 0.3293, 0.0122], ["Ga", 0.1658, 0.6673, 0.0558], ["Ga", 0.332, 0.999, 0.0573], ["Ga", 0.1664, 0.1677, 0.0573], ["Ga", 0.3325, 0.4989, 0.0573], ["Ga", 0.5003, 0.8336, 0.057], ["Ga", 0.501, 0.3331, 0.0575], ["Ga", 0.669, 0.6674, 0.0565], ["Ga", 0.8336, 0.9997, 0.0564], ["Ga", 0.6668, 0.1668, 0.057], ["Ga", 0.8335, 0.5012, 0.0557], ["Ga", 0.0006, 0.8338, 0.0564], ["Ga", 0.9994, 0.3327, 0.0557], ["N", 0.0, 0.5, 0.0709], ["N", 0.1667, 0.8333, 0.0709], ["N", 0.0, 0.0, 0.0709], ["N", 0.1667, 0.3333, 0.0709], ["N", 0.3333, 0.6667, 0.0709], ["N", 0.3333, 0.1667, 0.0709], ["N", 0.5, 0.5, 0.0709], ["N", 0.6667, 0.8333, 0.0709], ["N", 0.5, 0.0, 0.0709], ["N", 0.6667, 0.3333, 0.0709], ["N", 0.8333, 0.6667, 0.0709], ["N", 0.8333, 0.1667, 0.0709], ["Ga", 0.0, 0.5, 0.1137], ["Ga", 0.1667, 0.8333, 0.1137], ["Ga", 0.0, 0.0, 0.1137], ["Ga", 0.1667, 0.3333, 0.1137], ["Ga", 0.3333, 0.6667, 0.1137], ["Ga", 0.3333, 0.1667, 0.1137], ["Ga", 0.5, 0.5, 0.1137], ["Ga", 0.6667, 0.8333, 0.1137], ["Ga", 0.5, 0.0, 0.1137], ["Ga", 0.6667, 0.3333, 0.1137], ["Ga", 0.8333, 0.6667, 0.1137], ["Ga", 0.8333, 0.1667, 0.1137], ["N", 0.1667, 0.6667, 0.1278], ["N", 0.3333, 1.0, 0.1278], ["N", 0.1667, 0.1667, 0.1278], ["N", 0.3333, 0.5, 0.1278], ["N", 0.5, 0.8333, 0.1278], ["N", 0.5, 0.3333, 0.1278], ["N", 0.6667, 0.6667, 0.1278], ["N", 0.8333, 1.0, 0.1278], ["N", 0.6667, 0.1667, 0.1278], ["N", 0.8333, 0.5, 0.1278], ["N", 0.0, 0.8333, 0.1278], ["N", 1.0, 0.3333, 0.1278], ["Ga", 0.1667, 0.6667, 0.1706], ["Ga", 0.3333, 1.0, 0.1706], ["Ga", 0.1667, 0.1667, 0.1706], ["Ga", 0.3333, 0.5, 0.1706], ["Ga", 0.5, 0.8333, 0.1706], ["Ga", 0.5, 0.3333, 0.1706], ["Ga", 0.6667, 0.6667, 0.1706], ["Ga", 0.8333, 1.0, 0.1706], ["Ga", 0.6667, 0.1667, 0.1706], ["Ga", 0.8333, 0.5, 0.1706], ["Ga", 0.0, 0.8333, 0.1706], ["Ga", 1.0, 0.3333, 0.1706], ["N", 0.0, 0.5, 0.1846], ["N", 0.1667, 0.8333, 0.1846], ["N", 0.0, 0.0, 0.1846], ["N", 0.1667, 0.3333, 0.1846], ["N", 0.3333, 0.6667, 0.1846], ["N", 0.3333, 0.1667, 0.1846], ["N", 0.5, 0.5, 0.1846], ["N", 0.6667, 0.8333, 0.1846], ["N", 0.5, 0.0, 0.1846], ["N", 0.6667, 0.3333, 0.1846], ["N", 0.8333, 0.6667, 0.1846], ["N", 0.8333, 0.1667, 0.1846], ["Ga", 0.0, 0.5, 0.2275], ["Ga", 0.1667, 0.8333, 0.2275], ["Ga", 0.0, 0.0, 0.2275], ["Ga", 0.1667, 0.3333, 0.2275], ["Ga", 0.3333, 0.6667, 0.2275], ["Ga", 0.3333, 0.1667, 0.2275], ["Ga", 0.5, 0.5, 0.2275], ["Ga", 0.6667, 0.8333, 0.2275], ["Ga", 0.5, 0.0, 0.2275], ["Ga", 0.6667, 0.3333, 0.2275], ["Ga", 0.8333, 0.6667, 0.2275], ["Ga", 0.8333, 0.1667, 0.2275], ["N", 0.1667, 0.6667, 0.2415], ["N", 0.3333, 1.0, 0.2415], ["N", 0.1667, 0.1667, 0.2415], ["N", 0.3333, 0.5, 0.2415], ["N", 0.5, 0.8333, 0.2415], ["N", 0.5, 0.3333, 0.2415], ["N", 0.6667, 0.6667, 0.2415], ["N", 0.8333, 1.0, 0.2415], ["N", 0.6667, 0.1667, 0.2415], ["N", 0.8333, 0.5, 0.2415], ["N", 0.0, 0.8333, 0.2415], ["N", 1.0, 0.3333, 0.2415], ["H", 0.3333, 1.0, 0.2638], ["H", 0.1667, 0.1667, 0.2638], ["H", 0.3333, 0.5, 0.2638], ["H", 0.5, 0.8333, 0.2638], ["H", 0.6667, 0.6667, 0.2638], ["H", 0.6667, 0.1667, 0.2638], ["H", 0.8333, 0.5, 0.2638], ["H", 0.0, 0.8333, 0.2638], ["H", 1.0, 0.3333, 0.2638], ["O", 0.3123, 0.1247, 0.8499], ["O", 0.2126, 0.4999, 0.6964], ["Al", 0.3258, 0.4301, 0.8877], ["O", 0.5425, 0.9973, 0.7491], ["Al", 0.3205, 0.6084, 0.7962], ["O", 0.9052, 0.7191, 0.9581], ["O", 0.5688, 0.6296, 0.7024], ["Al", 0.5031, 0.979, 0.7876], ["O", 0.6187, 0.5142, 0.9084], ["O", 0.404, 0.0445, 0.8037], ["Zr", 0.5461, 0.2004, 0.8306], ["O", 0.9583, 0.1542, 0.701], ["O", 0.1702, 0.2597, 0.8746], ["Al", 0.1966, 0.1952, 0.9426], ["Zr", 0.1548, 0.0482, 0.7467], ["Al", 0.7121, 0.7188, 0.7278], ["O", 0.1228, 0.865, 0.8144], ["O", 0.8648, 0.9445, 0.9183], ["O", 0.9494, 0.3394, 0.7734], ["Al", 0.5978, 0.7717, 0.7902], ["O", 0.1499, 0.0737, 0.7051], ["Al", 0.8523, 0.9383, 0.8782], ["O", 0.288, 0.9831, 0.7423], ["O", 0.2158, 0.5094, 0.8798], ["O", 0.4591, 0.5005, 0.8604], ["O", 0.3938, 0.8397, 0.6999], ["O", 0.5986, 0.1248, 0.8613], ["Al", 0.669, 0.9592, 0.7361], ["O", 0.696, 0.7862, 0.8738], ["O", 0.7599, 0.5796, 0.8599], ["O", 0.0407, 0.038, 0.9611], ["O", 0.3314, 0.1764, 0.9626], ["O", 0.4841, 0.6025, 0.8005], ["O", 0.1784, 0.3083, 0.6572], ["Al", 0.8932, 0.7149, 0.7737], ["O", 0.7807, 0.6514, 0.8023], ["O", 0.0417, 0.507, 0.6549], ["O", 0.6125, 0.2777, 0.655], ["O", 0.0144, 0.3459, 0.9121], ["O", 0.3087, 0.1484, 0.6536], ["Al", 0.8448, 0.9937, 0.682], ["O", 0.1174, 0.2295, 0.753], ["Al", 0.4586, 0.2302, 0.6776], ["Al", 0.4199, 0.9837, 0.7223], ["O", 0.5356, 0.9944, 0.6505], ["O", 0.619, 0.9827, 0.9156], ["O", 0.5151, 0.4994, 0.9627], ["Al", 0.9158, 0.6399, 0.8807], ["O", 0.8286, 0.0642, 0.7537], ["Al", 0.4299, 0.4561, 0.8232], ["O", 0.7391, 0.2433, 0.9124], ["Al", 0.4959, 0.636, 0.9468], ["O", 0.9799, 0.1517, 0.8051], ["Al", 0.5179, 0.8528, 0.6719], ["Al", 0.7264, 0.5106, 0.8241], ["O", 0.335, 0.3182, 0.9162], ["Al", 0.9974, 0.9055, 0.9326], ["Zr", 0.3836, 0.4868, 0.6849], ["Al", 0.9634, 0.2275, 0.7407], ["O", 0.99, 0.3554, 0.8471], ["O", 0.1748, 0.8719, 0.9568], ["Al", 0.3276, 0.0261, 0.9432], ["O", 0.4029, 0.3293, 0.6967], ["Al", 0.0911, 0.7013, 0.817], ["O", 0.7995, 0.6438, 0.742], ["Al", 0.8831, 0.9938, 0.7853], ["O", 0.6374, 0.7956, 0.7505], ["Al", 0.1542, 0.137, 0.6709], ["Al", 0.1759, 0.0984, 0.8764], ["Al", 0.8875, 0.3836, 0.9265], ["Zr", 0.0215, 0.345, 0.6806], ["Al", 0.0146, 0.2672, 0.878], ["O", 0.2019, 0.6239, 0.8206], ["O", 0.7423, 0.8977, 0.8062], ["O", 0.406, 0.5796, 0.9139], ["Zr", 0.8593, 0.2563, 0.8114], ["O", 0.762, 0.3705, 0.8217], ["O", 0.3751, 0.6911, 0.6554], ["O", 0.1693, 0.053, 0.9156], ["O", 0.0909, 0.6651, 0.7166], ["Zr", 0.5221, 0.3519, 0.9327], ["O", 0.6418, 0.8005, 0.9589], ["Al", 0.647, 0.1431, 0.6717], ["O", 0.8211, 0.1996, 0.6563], ["O", 0.0063, 0.6409, 0.7816], ["Zr", 0.0565, 0.5393, 0.7505], ["O", 0.2589, 0.4052, 0.8098], ["O", 0.6749, 0.9916, 0.6966], ["O", 0.9551, 0.3643, 0.72], ["O", 0.7614, 0.1044, 0.9606], ["O", 0.2357, 0.5733, 0.7623], ["O", 0.5155, 0.1312, 0.6986], ["O", 0.6572, 0.1156, 0.8036], ["O", 0.8093, 0.6651, 0.654], ["Zr", 0.1964, 0.6903, 0.6813], ["O", 0.8043, 0.8357, 0.6988], ["Al", 0.6969, 0.1051, 0.8878], ["O", 0.8974, 0.5276, 0.9094], ["Al", 0.1187, 0.5332, 0.8536], ["O", 0.8485, 0.1053, 0.8742], ["O", 0.5213, 0.5405, 0.6513], ["O", 0.984, 0.0277, 0.6544], ["O", 0.9652, 0.9067, 0.7671], ["O", 0.2244, 0.1393, 0.79], ["Al", 0.1524, 0.2503, 0.7916], ["Al", 0.734, 0.9578, 0.938], ["Al", 0.6124, 0.1295, 0.9401], ["O", 0.6667, 0.8377, 0.6542], ["O", 0.171, 0.6824, 0.9205], ["O", 0.9897, 0.7805, 0.9059], ["O", 0.0118, 0.9814, 0.8632], ["O", 0.1788, 0.8168, 0.6544], ["O", 0.4662, 0.0086, 0.9625], ["O", 0.026, 0.6286, 0.8529], ["Al", 0.6305, 0.6113, 0.8773], ["O", 0.3494, 0.6406, 0.9625], ["O", 0.1752, 0.3328, 0.9585], ["Zr", 0.2036, 0.5348, 0.9282], ["O", 0.994, 0.4963, 0.9572], ["Al", 0.0156, 0.6746, 0.9349], ["Al", 0.6869, 0.694, 0.6702], ["Al", 0.2454, 0.0341, 0.8167], ["O", 0.4532, 0.8043, 0.793], ["O", 0.6579, 0.3067, 0.9597], ["O", 0.4682, 0.1448, 0.9199], ["O", 0.5409, 0.3863, 0.8199]]}, "definitions": "The barrier for holes is the channel's valence edge less the insulator's, and that for electrons is the insulator's conduction edge less the channel's. By our own rule, the glass's valence edge passes over one filled level for every 20 anions, which in oxides usually puts it 0.2 to 0.7 eV under the highest, and with nitrogen can put it further. Its conduction edge passes over up to as many empty levels that are spread over fewer than ten atoms.", "run_times": ["r²SCAN and HSE06 on the channel's crystal (4 atoms): 11 s on 16 vCPUs (Intel Xeon).", "melt, quench and vibrations of the glass with PET-MAD, 6 runs (117 atoms): 1,742 to 2,036 s each on 4 vCPUs (AMD EPYC).", "r²SCAN relaxation of the glass in the DFT code, 6 runs (117 atoms): 76 to 155 s each on 16 vCPUs (AMD EPYC).", "levels of the glass in the DFT code, once with HSE06 and twice with dielectric-dependent PBE0, 6 runs (117 atoms): 183 to 351 s each on 16 vCPUs (AMD EPYC, Intel Xeon).", "melt and quench of the insulator on the channel with PET-MAD, 10 runs (294 atoms): 998 to 1,657 s each on 16 vCPUs (AMD EPYC, Intel Xeon).", "r²SCAN relaxation of the stack in the DFT code, 10 runs (384 atoms): 282 to 638 s each on 16 vCPUs (AMD EPYC, Intel Xeon)."]}